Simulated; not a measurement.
{"formula": "BaIr3Sn2", "space_group": "P6/mmm", "property": "Mössbauer parameters", "of": {"nucleus": "119Sn"}, "method": {"name": "r²SCAN", "program": "dft", "known_error": "In our tests its isomer shifts missed 27 measured ones by 0.12 mm/s on average, and its splittings were typically a quarter off, and too large for tin(II)."}, "notes": ["The parameters are for atoms at rest. Velocities are for the γ ray of 23.87 keV. The splitting has the sign of eQVzz, for the excited level's tabulated quadrupole moment Q of −132 mb (Stone, IAEA, INDC(NDS)-0833, 2021).", "The isomer shift is against CaSnO₃ or SnO₂, from the density at the nucleus by a straight line that is fitted to the measured shifts of 27 sites. How well it ranks similar crystals hasn't been tested.", "Spin–orbit coupling is left out, which can move the gradients at and beside Ir and Sn. In our tests it moved some heavy elements' by next to nothing, and Bi's in Bi₂Se₃ by over half."], "structure": {"cell": {"a": 5.978, "c": 4.075}, "sites": [["Ba", "1a", 0, 0, 0], ["Ir", "3g", 0.5, 0, 0.5], ["Sn", "2c", "1/3", "2/3", 0]], "relaxed_in": "r²SCAN", "starting_structure": "a calculated one from the Alexandria database"}, "values": {"sites": {"Sn": {"isomer_shift_mm_per_s": 1.48, "quadrupole_splitting_mm_per_s": 1.09, "Vzz_1e21_V_per_m2": -13.1, "asymmetry": 0, "Vzz_axis": "along c"}}}, "ground_state": {"method": "r²SCAN", "program": "dft", "energy_above_hull_meV_per_atom": 89, "magnetic_order": "none"}, "notes_on_the_results": {"notes": ["By Löwdin's projections, Sn's valence shell holds 1.29 s and 2.72 p electrons, of which the p orbital along the axis of Vzz holds 0.99 electrons, and the two across it 0.87 each on average. These counts move charge from anions to cations, so they compare only between sites with like neighbours, and to about 0.03 electron. In our tests an imbalance of under 0.2 electron followed the gradient poorly. In a few test crystals an s electron was worth about +3.6 mm/s of shift, and a p electron −0.4."]}, "run_times": {"this_property": ["r²SCAN single point with electric field gradients (6 atoms, 3,920 k-points): 7 s on 16 vCPUs (AMD EPYC).", "r²SCAN single point with electric field gradients (6 atoms, 1,936 k-points): 29 s on 4 vCPUs (Intel Xeon).", "r²SCAN single point (6 atoms, 972 k-points): 28 s on 4 vCPUs (Intel Xeon).", "Together these used 5.7 vCPU-minutes."]}}